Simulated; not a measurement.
{"formula": "La5Ge3", "space_group": "P6_3/mcm", "property": "phonon-limited electrical resistivity", "method": {"name": "An attempt at harmonic phonons and their coupling to each spin's electrons by linear response in PBEsol, without spin–orbit coupling", "program": "dft", "known_error": "It leaves out magnons and disorder of the spins, and in our tests it gave 0.24 to 0.79 times the measured resistivities of seven magnets that are ordered at 300 K, and Fe's current a polarisation of 21%, against 77% measured in a film (arXiv:2412.20531)."}, "notes": ["It's in PBEsol since we don't run r²SCAN's linear response on magnets."], "caution": "The crystal's structure or ground state is in some doubt; see the notes after the results.", "values": {"resistivity_300K_microohm_cm": null}, "structure": {"cell": {"a": 9.028, "c": 6.955}, "sites": [["La", "4d", "1/3", "2/3", 0], ["La", "6g", 0.2502, 0, 0.25], ["Ge", "6g", 0.6091, 0, 0.25]], "relaxed_in": "r²SCAN", "starting_structure": "a calculated one from the Materials Project"}, "ground_state": {"method": "r²SCAN", "program": "dft", "energy_above_hull_meV_per_atom": 45, "magnetic_order": "ferromagnetic", "kind_of_order_is_decided_in_this_method": false}, "notes_on_the_results": {"notes": ["No value is given. PBEsol loses its moments, so the response would be of another state than the ground state's. Either state may be the real one.", "The remaining notes are on the crystal's structure and ground state.", "The magnetic order is undecided, since a rougher run with opposed spins, which are slight within the atomic spheres, ended near or below parallel spins and wasn't followed up. DFT often gives a metal weak moments that the real one lacks, so this one's may not be real."]}, "run_times": {"this_property": ["PBEsol single point, 2 runs (16 atoms): 25 s (36 k-points, spin-polarised) and 33 s (288 k-points) on 4 vCPUs (AMD EPYC).", "PBEsol single point (16 atoms, 288 k-points, spin-polarised): 30 s on 16 vCPUs (AMD EPYC).", "PBEsol relaxation (16 atoms, 96 k-points, 5 steps): 11 s on 16 vCPUs (AMD EPYC).", "Together these used 15 vCPU-minutes."]}}